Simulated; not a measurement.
{"formula": "NpOBr2", "space_group": "Cm", "property": "Mössbauer parameters", "of": {"nucleus": "237Np"}, "method": {"name": "r²SCAN+rVV10", "program": "dft", "known_error": "In our tests its isomer shifts missed 6 measured ones by 6 mm/s on average, of a range of 92."}, "notes": ["The parameters are for atoms at rest. They are calculated with harder PAW data than usual. Velocities are for the γ ray of 59.54 keV. The coupling is eQVzz, for the ground level's tabulated quadrupole moment Q of +3886 mb (Stone, IAEA, INDC(NDS)-0833, 2021).", "The isomer shift is against NpAl₂, from the density at the nucleus by a straight line that is fitted to the measured shifts of 6 sites. So few sites, of which only one is in a metal, make the known error itself unsure. The one of Np(VI) was missed by 16 mm/s when it was left out of the fit. We haven't compared this nucleus's calculated couplings with measured ones.", "Spin–orbit coupling is left out, which can move the gradients at and beside Np. In our tests it moved some heavy elements' by next to nothing, and Bi's in Bi₂Se₃ by over half.", "The gradients are those of the magnetic state, whose order, uneven filling of the orbitals or slight distortion can give a site a gradient or an asymmetry that the structure's symmetry forbids.", "The remaining notes are on the crystal's structure and ground state.", "A partly filled 5f shell has several states in r²SCAN, and a calculation can end in one that is up to 0.1 eV per atom above the lowest, with another gap and another ranking of the magnetic orders.", "The ground state's moments on neptunium are the spins alone, without the orbital moments that spin–orbit coupling brings. The real moments on neptunium, and their order, may be quite different, or they may vanish.", "r²SCAN puts the filled 5f levels of neptunium too high and the empty ones too low, so the real gap may be much wider than r²SCAN's, as it was by 1.5 to 2 eV in our tests of three dioxides.", "With spin–orbit coupling a gap in r²SCAN+rVV10 is usually too narrow, so it needn't be nearer the real one than the gap without.", "r²SCAN+rVV10 can choose the wrong magnetic order, or give one to a crystal that really has none."], "caution": "The crystal's structure or ground state is in some doubt; see the notes after the results.", "values": {"sites": {"Np": {"isomer_shift_mm_per_s": 1, "quadrupole_coupling_mm_per_s": null}}}, "structure": {"cell": {"a": 6.604, "b": 3.942, "c": 7.579, "beta": 107.23}, "sites": [["Np", "2a", 0, 0, 0], ["O", "2a", 0.3177, 0, 1], ["Br", "2a", 0.5598, 0, 0.7148], ["Br", "2a", 0.7537, 0, 0.285]], "relaxed_in": "r²SCAN+rVV10", "starting_structure": "a calculated one from the Alexandria database"}, "ground_state": {"method": "r²SCAN+rVV10", "program": "dft", "energy_above_hull_meV_per_atom": 0, "magnetic_order": "antiferromagnetic"}, "notes_on_the_results": {"notes": ["At Np the calculation gives a quadrupole coupling eQVzz of +116.03 mm/s, from Vzz = +59.3 at 90° to its shortest bond (to O) and η = 0.22, with Vzz in 10²¹ V/m².", "No quadrupole coupling is given as a value, since the f shell may be partly filled, and this calculation can't be relied on for which of its orbitals are filled.", "No hyperfine field is given, since at Np it usually comes mostly from the 5f electrons' orbital moment, which needs spin–orbit coupling.", "The remaining notes are on the crystal's structure and ground state.", "Against the structure on which the magnetic orders were first compared, the lowest one's relaxation strains the crystal by up to 3.5% and shifts atoms by up to 0.09 Å."]}, "run_times": {"this_property": ["r²SCAN+rVV10 single point with electric field gradients (8 atoms, 200 k-points, spin-polarised, 800 eV cutoff): 2.1 min on 16 vCPUs (Intel Xeon)."]}}